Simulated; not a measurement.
{"material": "amorphous Sb₃₄In₁₁Te₅₅", "family": "selector and phase-change alloys", "design": {"base": "Te", "second": "In", "second_percent": 11, "third": "Sb", "third_percent": 34, "fourth": null, "fourth_percent": 0}, "nominal_atomic_percent": {"In": 11.0, "Sb": 34.0, "Te": 55.0}, "method": "One cell of this glass, which learned potentials quenched from the melt and DFT then relaxed. One cell's values scatter about the glass's. The melts were cooled under a load, which was chosen to bring six trial glasses near their measured densities. So fast a quench leaves more disorder than a real glass has, and the composition may really crystallise or unmix. VASP then calculated the cells in r²SCAN+rVV10 at one k-point, without spin. A cell counts as relaxed if no force is over 0.15 eV/Å. A learned potential proposes how the ions follow a strain or a field, and directions in which it slides are pinned. That can leave one cell's modulus a fifth too high. The moduli are Voigt's averages, an upper bound. Neighbours are counted within 0.4 Å of the sum of their covalent radii but not across four-membered rings, and their means are over the atoms. The mean bond length averages each kind of bond's median. The formation energy is from the elements' crystals and molecules, whose runs had their own cutoff and k-meshes, with no correction. The electrons' responses are plain r²SCAN's. The spectrum is of independent electrons on a finer mesh, with the empty bands raised by HSE06's shift. Tauc's line is fitted where α is 100,000 to 400,000 per cm. The index is at 1550 nm, from that spectrum alone. The index leaves out the defects' absorption, below the Tauc gap or under 0.25 eV in r²SCAN. A nearly gapless cell's index can be a fifth from the others'.", "check_against_measurements": {"summary": "Against measurements on chalcogenide films and glasses, this method's mean error, and its root-mean-square error in a change, were: density 3% low and 4% (32 cases, and 1 with no value); Young's modulus 14% low and 20% (32 cases); index 7% high and 11% (18 cases); dielectric constant κ 4% high and 24% (8 cases, and 2 with no value); Tauc gap 22% low and 29% (27 cases). Over amorphous materials of all sorts, they were 1% high and 2% for 50 bond lengths, and 1% high and 13% for 53 coordination numbers. Between like materials the Tauc gap did no better than predicting no change. There were too few cases to judge dielectric constant κ. No formation energy or thermal conductivity was compared.", "properties": {"density": {"bar": "met", "least_change_taken_as_resolved": "10%"}, "Young's modulus": {"bar": "missed, with an error in a change of 20%, against a bar of 13% and 44% for predicting no change", "least_change_taken_as_resolved": "22%"}, "refractive index": {"bar": "missed, with an error in a change of 11%, against a bar of 3.5% and 22% for predicting no change", "least_change_taken_as_resolved": "13%"}, "mean bond length": {"bar": "missed, with an error in a change of 2.7% among films, against a bar of 2% and 22% for predicting no change", "least_change_taken_as_resolved": "4%"}, "mean coordination number": {"bar": "missed, with an error in a change of 13% (15% among films), against a bar of 10% and 69% for predicting no change", "least_change_taken_as_resolved": "17%"}}, "failed": {"Tauc gap, between like materials": "an error in a change of 29%, against a bar of 9% and 24% for predicting no change"}}, "atoms_in_the_cell": {"In": 11, "Sb": 33, "Te": 54}, "density_g_per_cm3": 5.844, "youngs_modulus_gpa": 21.37, "mean_coordination": 2.918, "mean_bond_length_angstrom": 2.899, "formation_energy_ev_per_atom": -0.08, "bulk_modulus_gpa": 18.188, "shear_modulus_gpa": 8.193, "failures": [], "structure_from_the_learned_potential": {"cubic_cell_side_angstrom": 14.859, "positions_angstrom": {"In": [[4.214, 3.617, 7.726], [14.845, 5.783, 0.042], [0.831, 0.016, 2.556], [3.725, 8.412, 9.731], [12.514, 6.984, 2.797], [6.858, 6.252, 10.261], [12.397, 13.576, 0.898], [12.755, 1.19, 11.657], [11.714, 11.385, 8.437], [6.517, 11.533, 2.064], [9.032, 5.053, 2.882]], "Sb": [[12.506, 8.398, 13.513], [11.631, 5.609, 7.012], [0.495, 8.265, 7.642], [12.312, 4.492, 14.553], [2.51, 12.445, 11.684], [10.759, 2.858, 10.466], [2.824, 1.775, 12.108], [3.653, 9.998, 6.023], [2.343, 14.081, 8.269], [0.375, 3.075, 6.199], [5.558, 6.446, 14.364], [6.105, 2.738, 14.337], [14.482, 5.153, 10.629], [14.639, 9.199, 11.671], [1.751, 7.146, 3.484], [12.363, 12.717, 4.668], [12.34, 11.488, 11.189], [7.921, 1.333, 6.629], [6.387, 5.26, 6.562], [12.013, 1.942, 3.177], [9.942, 13.023, 11.629], [8.566, 3.355, 12.844], [4.394, 0.777, 5.06], [8.55, 11.927, 6.25], [4.585, 13.951, 14.761], [14.335, 14.101, 7.966], [7.016, 2.602, 10.417], [7.232, 1.21, 1.797], [3.456, 4.214, 13.712], [7.727, 10.136, 9.721], [9.261, 10.994, 13.656], [5.975, 7.793, 3.146], [4.164, 9.963, 14.411]], "Te": [[5.251, 8.384, 12.022], [7.088, 9.113, 0.587], [13.752, 1.306, 0.882], [5.695, 0.766, 12.255], [14.157, 11.43, 7.003], [7.096, 14.142, 4.776], [8.335, 6.121, 12.687], [4.646, 4.506, 10.565], [10.506, 14.093, 2.952], [2.235, 6.282, 8.707], [10.335, 9.161, 11.726], [3.973, 7.121, 5.391], [1.654, 2.107, 8.598], [7.745, 13.559, 0.484], [2.356, 10.783, 9.272], [12.629, 3.281, 8.329], [6.238, 10.402, 4.672], [10.528, 6.535, 0.852], [10.92, 14.844, 13.526], [11.981, 5.69, 11.947], [1.874, 4.044, 1.168], [10.56, 10.587, 4.004], [3.709, 11.927, 1.739], [12.154, 8.505, 5.109], [6.204, 8.196, 8.19], [14.786, 2.937, 12.55], [2.795, 13.23, 5.619], [14.503, 8.323, 1.313], [9.166, 0.642, 9.759], [14.25, 13.729, 10.867], [6.777, 12.444, 8.498], [5.226, 12.11, 12.518], [14.326, 0.597, 5.022], [6.669, 3.076, 4.729], [13.699, 4.406, 3.042], [1.881, 14.654, 13.882], [1.34, 10.811, 13.691], [1.556, 9.869, 4.172], [3.482, 0.942, 2.282], [1.273, 6.681, 12.462], [14.405, 6.292, 5.824], [8.482, 4.617, 8.41], [10.402, 3.803, 5.153], [13.145, 7.815, 9.329], [2.891, 3.515, 5.036], [5.473, 1.011, 8.068], [3.238, 7.544, 0.904], [9.72, 9.485, 7.775], [11.608, 10.762, 0.283], [9.713, 2.59, 1.301], [6.253, 4.942, 1.913], [10.743, 13.723, 6.996], [14.598, 12.306, 2.206], [8.401, 7.34, 4.493]]}}, "structure_relaxed_by_dft": {"cubic_cell_side_angstrom": 15.123, "positions_angstrom": {"In": [[4.577, 4.024, 7.886], [15.014, 6.059, 15.081], [0.787, 0.18, 2.856], [3.693, 8.457, 9.914], [12.728, 7.281, 2.807], [6.833, 6.365, 10.601], [12.751, 13.73, 0.93], [13.11, 1.129, 11.744], [11.86, 11.607, 8.538], [6.504, 11.837, 2.076], [9.213, 5.312, 2.912]], "Sb": [[12.658, 8.334, 13.46], [11.95, 5.59, 7.118], [0.543, 8.132, 7.585], [12.51, 4.663, 15.08], [2.43, 12.552, 11.894], [11.087, 2.743, 10.507], [2.947, 1.855, 12.441], [3.854, 10.027, 5.981], [2.473, 14.006, 8.429], [0.638, 3.02, 6.793], [5.39, 6.127, 14.617], [6.483, 2.82, 14.548], [14.577, 5.159, 10.884], [14.762, 9.252, 11.634], [1.909, 7.295, 3.335], [12.697, 13.031, 4.794], [12.453, 11.662, 11.309], [8.126, 1.525, 6.863], [6.775, 5.501, 6.683], [12.021, 1.889, 3.223], [10.139, 13.241, 11.985], [8.847, 3.376, 12.963], [4.611, 0.863, 5.2], [8.731, 12.283, 6.38], [4.498, 14.236, 15.061], [14.735, 14.133, 8.106], [7.143, 2.624, 10.634], [7.432, 1.284, 1.786], [3.051, 4.412, 13.945], [7.853, 10.327, 9.801], [9.665, 11.244, 14.076], [6.209, 8.076, 3.065], [4.271, 10.196, 14.566]], "Te": [[5.105, 8.313, 12.296], [7.174, 9.477, 0.59], [13.956, 1.307, 1.023], [5.773, 0.82, 12.681], [14.316, 11.487, 7.084], [7.446, 14.573, 5.001], [8.407, 6.139, 12.97], [4.654, 4.514, 10.809], [10.757, 14.247, 2.932], [2.251, 6.219, 8.896], [10.391, 9.344, 12.03], [4.106, 7.243, 5.426], [1.78, 1.641, 9.045], [7.781, 13.881, 0.499], [2.141, 10.676, 9.39], [12.805, 3.086, 8.281], [6.388, 10.727, 4.707], [10.722, 6.765, 0.833], [11.33, 15.077, 13.719], [12.032, 5.784, 12.08], [1.628, 4.234, 1.259], [10.979, 10.845, 4.157], [3.688, 12.121, 1.692], [12.483, 8.66, 5.21], [6.22, 8.344, 8.427], [15.031, 2.951, 12.788], [2.815, 13.738, 5.652], [14.851, 8.516, 1.397], [9.262, 0.689, 9.923], [14.46, 13.799, 10.978], [6.942, 12.689, 8.622], [5.195, 12.373, 12.741], [14.495, 0.999, 5.231], [6.895, 3.268, 4.904], [13.545, 4.55, 2.816], [1.859, 14.811, 14.001], [1.354, 10.837, 13.854], [1.77, 10.023, 4.075], [3.458, 0.986, 2.341], [1.103, 6.873, 12.562], [14.514, 6.091, 5.846], [8.565, 4.719, 8.811], [10.525, 4.018, 5.223], [13.461, 7.89, 9.351], [3.038, 3.46, 5.376], [5.562, 1.218, 8.125], [3.378, 7.729, 0.868], [9.833, 9.694, 7.873], [12.18, 10.98, 0.123], [9.879, 2.684, 1.319], [6.351, 5.219, 2.099], [10.951, 13.989, 7.176], [14.936, 12.66, 2.535], [8.683, 7.761, 4.329]]}}, "run_times": ["melt and quench on a learned NEP in LAMMPS, and an anneal on PET-MAD-S 1.6, 6 runs (98 to 102 atoms): 1,399 to 1,797 s each on 4 vCPUs (AMD EPYC).", "r²SCAN+rVV10 relaxation in VASP, 6 runs (98 to 102 atoms): 813 to 1,440 s each on 16 vCPUs (AMD EPYC, Intel Xeon).", "r²SCAN response to a field in VASP, 3 runs (98 to 102 atoms): 2,693 to 5,610 s each on 16 vCPUs (AMD EPYC).", "r²SCAN+rVV10 force constants in VASP, 3 runs (98 to 102 atoms): 566 to 825 s each on 16 vCPUs (AMD EPYC, Intel Xeon).", "r²SCAN+rVV10 elastic constants in VASP, 6 runs (98 to 102 atoms): 907 to 1,351 s each on 16 vCPUs (AMD EPYC, Intel Xeon).", "HSE06 levels in VASP, 4 runs (98 to 102 atoms): 229 to 380 s each on 16 vCPUs (AMD EPYC).", "r²SCAN optical spectrum in VASP, 4 runs (98 to 102 atoms): 542 to 801 s each on 16 vCPUs (AMD EPYC).", "r²SCAN response to a field in VASP, with no result: 64 s on 16 vCPUs (Intel Xeon)."]}